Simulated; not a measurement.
{"formula": "Co2O3", "space_group": "Pbcn", "property": "electric field gradients and quadrupole couplings", "method": {"name": "r²SCAN+U (U = 2.3 eV on Co)", "program": "dft", "known_error": "In our tests on 74 crystals, none a known magnet or with a U, 83 quadrupole couplings lay typically 10% from the measured ones, but small ones can be far off, and in four salts with nearly degenerate d orbitals Fe's Mössbauer splittings were mostly 1.6 to 3 times too large."}, "notes": ["The gradients are for atoms at rest. Vzz is the tensor's principal value of largest size. A coupling is the size of eQVzz/h, for the isotope's tabulated quadrupole moment Q (Stone, IAEA, INDC(NDS)-0833, 2021). A site's number counts its element's sites in the structure's order.", "The remaining notes are on the crystal's structure and ground state.", "In a compound of low-spin Fe, Co or Ni without moments, the gap in r²SCAN+U can be too wide as well as too narrow."], "caution": "The crystal's structure or ground state is in some doubt; see the notes after the results.", "values": {"sites": {"Co": {"Vzz_1e21_V_per_m2": -1.95, "asymmetry": 0.53, "Vzz_axis": "at 24° to its shortest bond (to O)", "isotope": "59Co", "quadrupole_coupling_size_MHz": 19.8, "highest_NQR_line_MHz": 4.11}, "O1": {"Vzz_1e21_V_per_m2": -5.64, "asymmetry": 0.21, "isotope": "17O", "quadrupole_coupling_size_MHz": 3.49, "highest_NQR_line_MHz": 1.04}, "O2": {"Vzz_1e21_V_per_m2": -4.19, "asymmetry": 0.31, "isotope": "17O", "quadrupole_coupling_size_MHz": 2.59, "highest_NQR_line_MHz": 0.763}}}, "structure": {"cell": {"a": 6.856, "b": 4.806, "c": 4.99}, "sites": [["Co", "8d", 0.1032, 0.2493, 0.035], ["O", "4c", 0, 0.5536, 0.25], ["O", "8d", 0.1513, 0.1079, 0.3927]], "relaxed_in": "r²SCAN+U (U = 2.3 eV on Co)", "starting_structure": "a guess, made by putting other elements into another crystal's structure, and relaxing or resizing it with learned potentials"}, "ground_state": {"method": "r²SCAN+U", "program": "dft", "energy_above_hull_meV_per_atom": 93, "magnetic_order": "none"}, "notes_on_the_results": {"notes": ["By Löwdin's projections, Co's d orbitals hold 7.28 electrons, and dxy + dx²−y² − (dxz + dyz)/2 − dz² is −0.07, with z along the axis of Vzz. These counts move charge from anions to cations, so they compare only between sites with like neighbours, and to about 0.03 electron. A positive imbalance makes Vzz more positive, but uneven p orbitals, which aren't counted, often outweigh it.", "The remaining notes are on the crystal's structure and ground state.", "Another structure of this formula, one built by analogy with a form of Fe₂O₃, in space group R-3c, lies 49 meV per atom below the crystal."]}, "run_times": {"this_property": ["r²SCAN+U single point with electric field gradients (20 atoms, 240 k-points): 23 s on 4 vCPUs (AMD EPYC).", "r²SCAN+U single point (20 atoms, 240 k-points): 28 s on 4 vCPUs (AMD EPYC).", "Together these used 3.4 vCPU-minutes."]}}